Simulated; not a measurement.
{"formula": "C14H15NO5", "space_group": "P1", "property": "spin–orbit splittings at the band edges", "method": {"name": "r²SCAN with spin–orbit coupling", "program": "dft", "known_error": "In our tests on 11 semiconductors with no atom heavier than tellurium, r²SCAN's split-off energies were typically 5% under the measured ones (in Carrier and Wei, arXiv:cond-mat/0403409), while its gaps are usually too narrow, and its spin splittings have had only one test against measurement (Sakano et al., arXiv:1205.3005)."}, "notes": ["The bands, and so the gap, were made self-consistent with spin–orbit coupling, with no atom moved.", "Coordinates of k are in the reciprocal axes of the conventional cell.", "The remaining notes are on the crystal's structure and ground state.", "In a crystal of molecules, the gap in r²SCAN+rVV10 was typically 35 to 45% narrower than by G₀W₀ in our tests."], "structure": {"cell": {"a": 5.208, "b": 5.815, "c": 10.279, "alpha": 88, "beta": 76.31, "gamma": 80.93}, "sites": [["C", "1a", 0, 0, 0], ["C", "1a", 0.0086, 0.8407, 0.8957], ["C", "1a", 0.2326, 0.7085, 0.2673], ["C", "1a", 0.247, 0.5404, 0.1702], ["C", "1a", 0.3853, 0.0603, 0.344], ["C", "1a", 0.4163, 0.8661, 0.2474], ["C", "1a", 0.4448, 0.5284, 0.054], ["C", "1a", 0.4644, 0.1697, 0.5626], ["C", "1a", 0.5679, 0.3973, 0.5119], ["C", "1a", 0.5938, 0.071, 0.675], ["C", "1a", 0.617, 0.8457, 0.1296], ["C", "1a", 0.6347, 0.6805, 0.0302], ["C", "1a", 0.8363, 0.6836, 0.9083], ["C", "1a", 0.8546, 0.5194, 0.7973], ["H", "1a", 0.0064, 0.5558, 0.7093], ["H", "1a", 0.1007, 0.4226, 0.1854], ["H", "1a", 0.1647, 0.8472, 0.8056], ["H", "1a", 0.1751, 0.1135, 0.3924], ["H", "1a", 0.2468, 0.2031, 0.5969], ["H", "1a", 0.4497, 0.3991, 0.9799], ["H", "1a", 0.4659, 0.2096, 0.2931], ["H", "1a", 0.4895, 0.8307, 0.4948], ["H", "1a", 0.5137, 0.1769, 0.765], ["H", "1a", 0.5541, 0.8942, 0.6988], ["H", "1a", 0.6625, 0.531, 0.77], ["H", "1a", 0.7325, 0.9714, 0.4124], ["H", "1a", 0.8105, 0.0652, 0.6451], ["H", "1a", 0.907, 0.3403, 0.8293], ["H", "1a", 0.9362, 0.5897, 0.3919], ["O", "1a", 0.0402, 0.7263, 0.3812], ["O", "1a", 0.1511, 0.1399, 0.9985], ["O", "1a", 0.441, 0.5804, 0.5702], ["O", "1a", 0.7795, 0.3769, 0.4203], ["O", "1a", 0.7948, 0.9981, 0.1145], ["N", "1a", 0.5295, 0.9944, 0.453]], "relaxed_in": "r²SCAN+rVV10", "starting_structure": "a measured one from the Crystallography Open Database"}, "values": {"r²SCAN_gap_without_the_coupling_eV": 2.98, "r²SCAN_gap_with_the_coupling_eV": 2.98, "valence_top_at": "zone-boundary point k = (0.5, 0.5, 0)", "conduction_bottom_at": "zone-boundary point k = (0.5, 0.5, 0)", "valence_spin_splitting_meV": 0, "valence_spin_splitting_coefficient_α_eV_Å": "under 0.05", "conduction_spin_splitting_meV": 0, "conduction_spin_splitting_coefficient_α_eV_Å": "under 0.05"}, "ground_state": {"method": "r²SCAN+rVV10", "program": "dft", "energy_above_hull_meV_per_atom": 164, "magnetic_order": "none"}, "notes_on_the_results": {"notes": ["Without the coupling, neither edge is a threefold level that lies clear of the other bands, so no split-off energy is given.", "Spins at the valence edge: the band's two branches lie within 1 meV of each other. Near the zone-boundary point k = (0.5, 0.5, 0) they have no splitting that is linear in k, or one with a coefficient under 0.05 eV Å.", "Spins at the conduction edge: the band's two branches lie within 1 meV of each other. Near the zone-boundary point k = (0.5, 0.5, 0) they have no splitting that is linear in k, or one with a coefficient under 0.05 eV Å."]}, "run_times": {"this_property": ["r²SCAN single point, 2 runs (35 atoms): 8 s (32 k-points) and 19 s (140 k-points) on 16 vCPUs (AMD EPYC).", "r²SCAN single point with band energies, 2 runs (35 atoms, 32 k-points): 10 s (bands at 38 k-points) and 19 s (bands at 132 k-points) on 16 vCPUs (AMD EPYC).", "r²SCAN+SOC single point with band energies (35 atoms, 32 k-points, with a search for the band edges over many further k-points): 55 s on 16 vCPUs (AMD EPYC).", "Together these used 30 vCPU-minutes."]}}